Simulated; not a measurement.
{"formula": "La3BiMn8O20", "space_group": "Pm", "property": "magnetic ground state among collinear orders", "method": {"name": "r²SCAN+U (U = 1.7 eV on Mn)", "program": "dft", "known_error": "On oxides and halides with a U in our tests, it told rightly whether a magnet has a net moment or is an antiferromagnet in 158 of 184, missed measured ordered moments by 0.3 μB on average, and gave an order to 10 of 11 that really have none. Its competing phases and elements may have used any of our builds. Put on one zero, their energies agreed within 0.13 meV per atom in nine of ten, but about one magnetic run in fifty ended in another state."}, "notes": ["The moments are spins alone, and a site's is that within a sphere whose radius is about 0.4 of its atom's shortest bond.", "A label such as Mn1 counts that element's sites, in the structure's order.", "The values with spin–orbit coupling rest on a further run, with no atom moved and the spins started along c. All the others leave it out.", "In our tests on oxides, the gap in r²SCAN with a U missed measured ones by 0.5 eV on average, and was about as often too wide as too narrow."], "caution": "Some of these results are doubtful; see the notes after them.", "structure": {"cell": {"a": 7.649, "b": 5.751, "c": 8.681, "beta": 90.16}, "sites": [["La", "1a", 0, 0, 0], ["La", "1a", 0.2107, 0, 0.4955], ["La", "1a", 0.5034, 0, 0.841], ["Bi", "1a", 0.7033, 0, 0.3417], ["Mn", "1b", 0.2688, 0.5, 0.8174], ["Mn", "1b", 0.452, 0.5, 0.5209], ["Mn", "1b", 0.7678, 0.5, 0.0206], ["Mn", "1b", 0.943, 0.5, 0.3202], ["Mn", "2c", 0.3607, 0.2591, 0.1686], ["Mn", "2c", 0.8583, 0.2593, 0.6686], ["O", "1a", 0.0103, 0, 0.7206], ["O", "1a", 0.2086, 0, 0.2198], ["O", "1a", 0.5153, 0, 0.1195], ["O", "1a", 0.7051, 0, 0.6151], ["O", "1b", 0.0077, 0.5, 0.7325], ["O", "1b", 0.2111, 0.5, 0.234], ["O", "1b", 0.5101, 0.5, 0.1055], ["O", "1b", 0.7088, 0.5, 0.6073], ["O", "2c", 0.263, 0.2524, 0.9643], ["O", "2c", 0.3581, 0.2821, 0.6676], ["O", "2c", 0.4632, 0.2506, 0.3734], ["O", "2c", 0.7618, 0.2518, 0.8741], ["O", "2c", 0.8554, 0.282, 0.1708], ["O", "2c", 0.955, 0.2537, 0.4657]], "relaxed_in": "r²SCAN+U (U = 1.7 eV on Mn)", "starting_structure": "a calculated one from the Materials Project"}, "values": {"magnetic_order": "antiferromagnetic", "kind_of_order_is_decided_in_this_method": true, "net_moment_μB_per_formula_unit": 0.0, "site_moments_μB": {"Mn1": [3.29, -3.29], "Mn2": [3.3, -3.3], "Mn3": [3.28, -3.28], "Mn4": [3.27, -3.27], "Mn5": [2.7, -2.7], "Mn6": [2.58, -2.58]}, "with_spin_orbit": {"sizes_of_spin_moments_μB": {"Mn": {"from": 2.58, "to": 3.3}}}, "without_it_on_the_same_k_points": {"sizes_of_spin_moments_μB": {"Mn": {"from": 2.58, "to": 3.3}}}, "list_of_orders": [{"order": "spins opposed in none of the Mn5–Mn5 pairs at 2.78 Å, all of the Mn3–Mn4 pairs at 2.92 Å, all of the Mn6–Mn6 pairs at 2.98 Å, all of the Mn4–Mn6 pairs at 3.39 Å, all of the Mn1–Mn5 pairs at 3.42 Å, none of the Mn2–Mn6 pairs at 3.64 Å, none of the Mn3–Mn5 pairs at 3.64 Å and none of the Mn1–Mn6 pairs at 3.67 Å", "energy_meV_per_magnetic_atom": -3.4}, {"order": "spins opposed in none of the Mn5–Mn5 pairs at 2.78 Å, all of the Mn3–Mn4 pairs at 2.92 Å, none of the Mn6–Mn6 pairs at 2.98 Å, all of the Mn4–Mn6 pairs at 3.39 Å, all of the Mn1–Mn5 pairs at 3.42 Å, none of the Mn2–Mn6 pairs at 3.64 Å, none of the Mn3–Mn5 pairs at 3.64 Å and none of the Mn1–Mn6 pairs at 3.67 Å", "energy_meV_per_magnetic_atom": -3.3}, {"order": "spins opposed in none of the Mn5–Mn5 pairs at 2.78 Å, all of the Mn3–Mn4 pairs at 2.92 Å, none of the Mn6–Mn6 pairs at 2.98 Å, all of the Mn4–Mn6 pairs at 3.39 Å, none of the Mn1–Mn5 pairs at 3.42 Å, none of the Mn2–Mn6 pairs at 3.64 Å, none of the Mn3–Mn5 pairs at 3.64 Å and none of the Mn1–Mn6 pairs at 3.67 Å", "energy_meV_per_magnetic_atom": -2.9}, {"order": "the ground state's order (spins opposed in none of the Mn5–Mn5 pairs at 2.78 Å, all of the Mn3–Mn4 pairs at 2.92 Å, none of the Mn6–Mn6 pairs at 2.98 Å, none of the Mn4–Mn6 pairs at 3.39 Å, none of the Mn1–Mn5 pairs at 3.42 Å, all of the Mn2–Mn6 pairs at 3.64 Å, none of the Mn3–Mn5 pairs at 3.64 Å and all of the Mn1–Mn6 pairs at 3.67 Å)", "energy_meV_per_magnetic_atom": -2.8}, {"order": "parallel spins", "energy_meV_per_magnetic_atom": 0}, {"order": "spins opposed in all of the Mn5–Mn5 pairs at 2.78 Å, all of the Mn3–Mn4 pairs at 2.92 Å, none of the Mn6–Mn6 pairs at 2.98 Å, all of the Mn4–Mn6 pairs at 3.39 Å, half of the Mn1–Mn5 pairs at 3.42 Å, all of the Mn2–Mn6 pairs at 3.64 Å, half of the Mn3–Mn5 pairs at 3.64 Å and none of the Mn1–Mn6 pairs at 3.67 Å", "energy_meV_per_magnetic_atom": 2.7}]}, "ground_state": {"method": "r²SCAN+U", "program": "dft", "energy_above_hull_meV_per_atom": 0}, "notes_on_the_results": {"notes": ["By their coarse meshes of k-points, the list's energies can be several meV off.", "Spins are parallel out to 2.77 Å, and opposed in all of the Mn3–Mn4 pairs at 2.92 Å and in all of the Mn1–Mn2 pairs at 2.93 Å.", "This is the lowest state found from 53 collinear starts. The list's distances and energies, per Mn, are from rougher runs with fewer k-points, on the structure relaxed from parallel spins. With the two compared states relaxed and with the full k-points, this state lies 3.6 meV per Mn below parallel spins. The order that is lowest in the list has no final run to set against this one, so the pattern of the opposed spins is in doubt. The list leaves out further states, from −2.5 up.", "The electrons with a U may settle in several states, and this is the lowest that a search found in this cell."]}}